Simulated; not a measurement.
{"material": "amorphous SiO₂/largely crystalline HfO₂ with an oxide layer of Ba", "family": "dipole layers between amorphous silica and largely crystalline hafnia", "design": {"dopant": "Ba", "codopant": null, "share": 50}, "added_cations_1e14_per_cm2": {"Ba": 7.26}, "method": "Learned potentials made this structure. NEP89 quenched the two films, and PET-MAD relaxed them, and then, with every mass set to 25 u, melted the middle of the stack at 5000 K, held it at 3200 K for 4.5 ps, cooled it to 1400 K in 9 ps and then to 100 K, and relaxed it. r²SCAN at 500 eV (PAW, Γ point, dipole correction) then relaxed it for up to 12 steps, towards 0.12 eV/Å. Atoms tagged 0 stayed where the potentials put them, and those tagged 2 moved as one body. The undoped stacks' and crystalline oxides' values were calculated beforehand in the DFT code, with the same PAW files. A threshold shift is the vacuum step of a blank, which is the same stack with a layer of HfO₂, less this stack's.", "check_against_measurements": "This method missed its check: for six elements, differences between mean shifts were 0.32 V off, where 0.25 was allowed and predicting no change gives 0.44. That supports a large change's direction, and not its size. The other quantities are unchecked. No measured shift was compared for Ba.", "limits": "There is no silicon channel, gate metal or fixed charge, and the layer was put at the interface by hand. The potentials have no explicit long-range electrostatics. PET-MAD's energies favour large dipoles more than r²SCAN's do, so it probably exaggerates differences between layers. The slab's free faces can set its gap. The melt's height is fixed by an assumed volume for each oxide, which the added thickness mostly repeats.", "note": "This is one small glass. Its step scatters from glass to glass by 0.6 to 1.2 V, depending on the layer, so only the mean of many is a prediction. A state's shares are as the DFT code divides it among the atoms, and another division would give other shares.", "zero_of_the_shifts": "The blank only adds HfO₂ to HfO₂, which should shift nothing, yet its vacuum step lies 0.26 ± 0.05 V from that of the stack with no layer, for an unknown cause. So the zero of these shifts is unsure by about that much, and those from the blank were mostly more negative than the measured ones.", "threshold_shift_of_all_cells_V": {"mean": -1.329, "standard_error": 0.079, "cells": 126, "mean_from_the_stack_with_no_layer": -1.066}, "r2SCAN": {"vacuum_step_hafnia_less_silica_eV": -0.009, "slab_gap_eV": 4.026, "highest_filled_state_shares": {"Si": 0.0, "O": 0.94, "Hf": 0.03, "Ba": 0.02}, "lowest_empty_state_shares": {"Si": 0.18, "O": 0.61, "Hf": 0.01, "Ba": 0.2}, "threshold_shift_V": -1.258, "largest_force_left_eV_per_angstrom": 0.106, "dopants": {"Ba": {"effective_coordination_number": 5.4, "oxygen_bond_angstrom": 2.704, "share_of_its_oxygens_on_Si": 0.64, "share_of_its_oxygens_on_Hf": 0.67}}, "Si_O_Si_bridges": 39, "oxygens_on_one_Si": 18, "O_O_bonds": 0}, "structure_from_the_learned_potentials": {"cell_angstrom": [10.5, 10.5, 30.0], "elements": "Si O Si O O O O O O Si O O Si O O O Si O O O Si O O O Si O O O O O Si O Si Si Si Si Si Si O O O O O Si Si O O O Si O O Si O Si Si O O Si O Si O O O O Si O O O O O Si O O O O Hf O O O O Hf O O Hf O Hf Hf O O O O O Hf O Hf O Hf O Hf Hf Hf O Hf O Hf O Hf O Hf O O Hf O O Hf O Hf O O O O O O Hf Hf Hf Hf O O O O Hf O O O O O O O O O Hf O O Ba Ba Ba Ba Ba O Ba O Ba O O O Ba O O O", "tags": "1101011001111011100000001111101011110001110010010010100110011011100100011222211212221212111121121112121222112221121122111211122112222222111122121111111111111111", "positions_angstrom": [[9.863, 1.925, 14.127], [8.817, 1.886, 12.809], [9.562, 9.841, 6.588], [0.079, 6.105, 10.773], [8.583, 8.67, 5.98], [8.777, 5.765, 12.65], [4.218, 5.514, 16.396], [3.155, 3.699, 8.143], [9.185, 4.072, 5.883], [5.248, 8.051, 11.121], [1.191, 8.447, 17.03], [2.297, 1.616, 12.149], [7.874, 7.734, 9.738], [2.905, 9.26, 7.875], [4.118, 8.54, 10.026], [5.791, 3.697, 9.963], [2.694, 9.102, 9.466], [1.441, 1.63, 7.578], [7.373, 2.01, 6.062], [2.531, 6.176, 7.593], [7.741, 3.559, 6.514], [5.068, 5.57, 7.872], [2.299, 7.861, 5.652], [6.284, 1.317, 8.334], [3.875, 3.99, 15.944], [1.606, 2.761, 9.901], [9.367, 8.326, 9.932], [5.483, 6.378, 11.181], [10.357, 1.273, 10.843], [8.574, 0.166, 7.605], [8.443, 5.783, 14.248], [7.752, 3.458, 8.169], [0.104, 8.654, 18.207], [6.828, 2.634, 9.225], [4.947, 4.859, 10.848], [9.094, 2.219, 11.253], [7.122, 0.737, 7.077], [2.515, 6.272, 5.975], [0.587, 4.054, 7.598], [1.538, 8.035, 9.822], [7.718, 7.156, 14.725], [3.574, 5.312, 10.03], [2.121, 0.061, 5.674], [1.067, 1.28, 6.01], [9.133, 5.424, 11.122], [4.037, 5.784, 5.498], [10.129, 0.573, 5.675], [2.202, 0.032, 10.105], [3.575, 5.255, 8.427], [0.416, 9.106, 7.099], [8.91, 2.214, 15.411], [7.108, 8.424, 6.679], [0.3, 3.222, 13.967], [5.492, 5.781, 6.312], [1.964, 9.177, 6.549], [6.765, 8.479, 10.666], [9.484, 9.655, 17.602], [1.657, 3.068, 8.315], [7.347, 8.009, 8.238], [1.509, 1.353, 10.789], [8.04, 6.12, 10.12], [6.373, 9.893, 6.519], [4.806, 8.624, 12.533], [4.518, 4.185, 12.217], [0.202, 7.78, 10.723], [0.985, 2.749, 5.3], [1.237, 5.369, 5.427], [7.7, 1.956, 10.434], [6.233, 7.219, 6.046], [6.572, 4.59, 5.986], [0.334, 4.105, 5.998], [0.317, 8.344, 12.179], [3.724, 2.96, 17.19], [2.32, 8.204, 22.879], [0.557, 3.27, 24.694], [4.069, 7.09, 23.166], [5.814, 5.684, 22.68], [0.687, 1.63, 21.019], [9.733, 7.376, 18.861], [7.573, 0.464, 24.631], [4.558, 8.144, 19.075], [4.065, 3.274, 24.692], [0.563, 0.461, 24.637], [4.063, 1.839, 23.168], [1.361, 5.616, 16.966], [0.569, 7.087, 23.172], [9.416, 6.149, 20.494], [7.561, 3.273, 24.69], [2.275, 1.458, 18.966], [0.869, 9.494, 19.467], [2.777, 6.995, 18.913], [0.623, 2.874, 17.314], [9.311, 4.423, 24.267], [5.676, 1.533, 18.918], [6.052, 5.72, 20.555], [2.307, 0.427, 22.682], [7.33, 2.884, 19.311], [4.149, 8.51, 17.227], [6.972, 2.846, 15.511], [2.311, 4.422, 24.267], [3.986, 2.749, 19.15], [5.813, 2.955, 22.872], [2.136, 0.218, 20.538], [4.061, 5.714, 24.634], [0.559, 1.837, 23.165], [4.075, 8.522, 24.694], [0.652, 4.218, 15.874], [5.028, 3.404, 14.963], [5.814, 4.424, 24.261], [7.568, 8.523, 24.692], [5.819, 8.207, 22.871], [2.718, 7.055, 16.669], [0.238, 4.736, 20.012], [9.312, 5.683, 22.686], [2.241, 5.883, 20.43], [7.623, 7.004, 21.093], [9.322, 9.675, 24.263], [9.322, 8.205, 22.879], [2.822, 7.368, 14.739], [3.808, 9.608, 20.337], [7.264, 1.572, 20.988], [0.574, 8.52, 24.7], [5.48, 3.911, 19.96], [5.573, 0.358, 20.556], [0.582, 2.882, 19.348], [7.564, 1.839, 23.161], [5.822, 9.672, 24.262], [7.36, 4.59, 14.52], [6.274, 9.297, 19.626], [5.816, 0.43, 22.68], [7.56, 5.716, 24.639], [7.569, 7.09, 23.167], [4.066, 0.464, 24.636], [2.31, 2.951, 22.882], [9.317, 0.43, 22.676], [2.305, 5.679, 22.684], [0.653, 7.024, 21.111], [5.854, 6.634, 18.843], [4.17, 6.664, 21.005], [7.084, 3.448, 17.386], [0.563, 5.712, 24.644], [2.32, 9.672, 24.268], [0.116, 0.521, 14.4], [9.311, 2.957, 22.874], [1.678, 0.59, 16.618], [2.125, 9.3, 13.335], [8.865, 10.093, 20.246], [1.868, 4.352, 12.35], [5.05, 1.657, 12.817], [7.918, 4.81, 19.819], [8.292, 9.791, 15.281], [6.48, 1.079, 14.783], [5.153, 6.399, 14.047], [3.92, 1.608, 21.001], [2.506, 3.97, 15.038], [9.692, 5.499, 15.231], [7.751, 6.095, 17.285], [9.394, 3.818, 10.985], [9.202, 2.244, 19.183], [2.594, 4.021, 19.813]]}, "structure_after_r2SCAN": {"cell_angstrom": [10.5, 10.5, 30.0], "elements": "Si O Si O O O O O O Si O O Si O O O Si O O O Si O O O Si O O O O O Si O Si Si Si Si Si Si O O O O O Si Si O O O Si O O Si O Si Si O O Si O Si O O O O Si O O O O O Si O O O O Hf O O O O Hf O O Hf O Hf Hf O O O O O Hf O Hf O Hf O Hf Hf Hf O Hf O Hf O Hf O Hf O O Hf O O Hf O Hf O O O O O O Hf Hf Hf Hf O O O O Hf O O O O O O O O O Hf O O Ba Ba Ba Ba Ba O Ba O Ba O O O Ba O O O", "tags": "1101011001111011100000001111101011110001110010010010100110011011100100011222211212221212111121121112121222112221121122111211122112222222111122121111111111111111", "positions_angstrom": [[9.743, 1.911, 14.157], [8.732, 1.853, 12.814], [9.562, 9.841, 6.588], [0.059, 6.124, 10.844], [8.583, 8.67, 5.98], [8.722, 5.782, 12.708], [4.025, 5.532, 16.448], [3.155, 3.699, 8.143], [9.185, 4.072, 5.883], [5.244, 8.042, 11.128], [0.898, 8.376, 17.103], [2.268, 1.613, 12.147], [7.877, 7.73, 9.746], [2.905, 9.26, 7.875], [4.132, 8.56, 10.016], [5.77, 3.691, 9.97], [2.692, 9.097, 9.474], [1.441, 1.63, 7.578], [7.373, 2.01, 6.062], [2.531, 6.176, 7.593], [7.741, 3.559, 6.514], [5.068, 5.57, 7.872], [2.299, 7.861, 5.652], [6.284, 1.317, 8.334], [3.689, 3.989, 16.035], [1.598, 2.752, 9.894], [9.377, 8.315, 9.912], [5.469, 6.372, 11.16], [10.335, 1.296, 10.856], [8.574, 0.166, 7.605], [8.254, 5.708, 14.286], [7.752, 3.458, 8.169], [-0.177, 8.636, 18.282], [6.818, 2.64, 9.226], [4.92, 4.861, 10.856], [9.068, 2.231, 11.282], [7.122, 0.737, 7.077], [2.515, 6.272, 5.975], [0.587, 4.054, 7.598], [1.547, 8.008, 9.81], [7.505, 7.071, 14.764], [3.555, 5.317, 10.025], [2.121, 0.061, 5.674], [1.067, 1.28, 6.01], [9.109, 5.445, 11.187], [4.037, 5.784, 5.498], [10.129, 0.573, 5.675], [2.168, 0.025, 10.095], [3.575, 5.255, 8.427], [0.416, 9.106, 7.099], [8.785, 2.231, 15.429], [7.108, 8.424, 6.679], [0.178, 3.203, 13.969], [5.492, 5.781, 6.312], [1.964, 9.177, 6.549], [6.765, 8.472, 10.676], [9.222, 9.646, 17.655], [1.657, 3.068, 8.315], [7.347, 8.009, 8.238], [1.484, 1.348, 10.786], [8.041, 6.124, 10.143], [6.373, 9.893, 6.519], [4.77, 8.585, 12.541], [4.463, 4.204, 12.223], [0.21, 7.79, 10.727], [0.985, 2.749, 5.3], [1.237, 5.369, 5.427], [7.708, 1.97, 10.413], [6.233, 7.219, 6.046], [6.572, 4.59, 5.986], [0.334, 4.105, 5.998], [0.338, 8.408, 12.158], [3.501, 2.999, 17.301], [2.024, 8.2, 22.988], [0.261, 3.267, 24.803], [3.773, 7.086, 23.275], [5.518, 5.68, 22.789], [0.397, 1.629, 21.111], [9.44, 7.381, 18.956], [7.277, 0.46, 24.74], [4.26, 8.152, 19.219], [3.769, 3.271, 24.801], [0.267, 0.458, 24.746], [3.767, 1.835, 23.276], [1.161, 5.593, 16.964], [0.273, 7.084, 23.281], [9.126, 6.149, 20.6], [7.265, 3.269, 24.799], [2.012, 1.462, 19.076], [0.609, 9.51, 19.51], [2.505, 6.949, 18.988], [0.4, 2.863, 17.411], [9.015, 4.419, 24.376], [5.394, 1.537, 19.019], [5.768, 5.728, 20.658], [2.011, 0.423, 22.791], [7.056, 2.886, 19.396], [3.828, 8.581, 17.382], [6.83, 2.834, 15.561], [2.015, 4.418, 24.376], [3.712, 2.769, 19.269], [5.517, 2.951, 22.981], [1.856, 0.232, 20.651], [3.765, 5.71, 24.742], [0.263, 1.833, 23.274], [3.779, 8.518, 24.803], [0.463, 4.16, 15.937], [4.862, 3.392, 15.075], [5.518, 4.42, 24.37], [7.272, 8.519, 24.801], [5.523, 8.203, 22.98], [2.497, 7.063, 16.745], [-0.053, 4.742, 20.086], [9.016, 5.679, 22.795], [1.948, 5.886, 20.534], [7.336, 6.999, 21.199], [9.026, 9.671, 24.372], [9.026, 8.201, 22.988], [2.668, 7.434, 14.815], [3.516, 9.618, 20.463], [6.983, 1.582, 21.082], [0.278, 8.516, 24.808], [5.207, 3.923, 20.043], [5.288, 0.372, 20.67], [0.31, 2.885, 19.44], [7.268, 1.835, 23.27], [5.526, 9.668, 24.371], [7.16, 4.495, 14.407], [5.987, 9.303, 19.769], [5.52, 0.426, 22.789], [7.264, 5.712, 24.748], [7.273, 7.086, 23.275], [3.77, 0.46, 24.744], [2.014, 2.947, 22.991], [9.021, 0.426, 22.785], [2.009, 5.675, 22.793], [0.36, 7.025, 21.216], [5.564, 6.646, 18.95], [3.878, 6.683, 21.108], [6.9, 3.424, 17.44], [0.267, 5.708, 24.753], [2.024, 9.669, 24.376], [-0.015, 0.505, 14.449], [9.015, 2.953, 22.983], [1.467, 0.512, 16.798], [2.083, 9.383, 13.411], [8.6, 10.107, 20.338], [1.791, 4.322, 12.424], [4.954, 1.72, 12.879], [7.621, 4.818, 19.899], [8.165, 9.757, 15.271], [6.346, 1.072, 14.827], [4.967, 6.355, 14.087], [3.623, 1.618, 21.105], [2.339, 3.949, 15.099], [9.435, 5.387, 15.337], [7.457, 6.115, 17.374], [9.374, 3.835, 11.051], [8.93, 2.248, 19.272], [2.306, 4.027, 19.924]]}, "run_times": ["melt and quench of 2 cells with the learned potential PET-MAD, 64 runs (160 atoms): 2,282 to 7,462 s each on 4 vCPUs (AMD EPYC, Intel Xeon).", "r²SCAN relaxation, 126 runs (160 atoms): 100 to 864 s each on 16 vCPUs (AMD EPYC, Intel Xeon).", "HSE06 single point, 4 runs (160 atoms): 441 to 710 s each on 16 vCPUs (AMD EPYC, Intel Xeon)."]}